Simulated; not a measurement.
{"formula": "Li2CdGeS4", "space_group": "Pmn2_1", "property": "lattice thermal conductivity", "of": {"temperature_K": 300}, "method": {"name": "the phonons' Boltzmann equation with three-phonon, four-phonon and isotope scattering, and wave-like tunnelling between branches, on forces from r²SCAN", "program": "The DFT code, phono3py 4.13 and FourPhonon 1.3, with our own scripts for the force constants", "known_error": "In our test of r²SCAN near 300 K on 44 crystals that are bonded in three dimensions, it lay typically 13% above single crystals' measured values and 50% above polycrystals', and one in ten was off by a factor of 2."}, "notes": ["The conductivity is a mean over directions, for the perfect lattice as it is at 0 K, whether or not that survives to this temperature.", "The force constants were fitted to the forces in 86 randomly displaced supercells, with Born charges found by perturbation theory with r²SCAN.", "The strongest bonds set the cubic forces' share, which says little of a loosely held atom.", "The carriers' medians are weighted by the heat that each mode carries, and that of the free path needn't be the product of the other two. These medians follow whichever modes still carry the heat, so more scattering can raise them.", "Branches are counted from the lowest at each wavevector.", "The phonons' mesh has 441 wavevectors, and a listed mode's share of the heat is that of all its equivalent wavevectors together. The modes nearest Γ also stand for the longer waves that the mesh misses, so their shares, and those of the lowest frequencies, depend on the mesh.", "Tunnelling between branches is in the conductivity, and is left out of the shares of the heat and of the medians.", "An element's sites are numbered in the order in which the structure lists them.", "Wavevectors q are in the reciprocal axes of the conventional cell.", "The remaining notes are on the crystal's structure and ground state.", "The gap in r²SCAN is typically 20 to 30% too narrow, by our tests."], "values": {"conductivity_W_per_m_K": 5.0, "conductivity_by_axis_W_per_m_K": {"a": 6.3, "b": 3.5, "c": 5.1}, "isotopically_pure_conductivity_W_per_m_K": 5.1, "conductivity_in_100_nm_grains_W_per_m_K": 2.5, "conductivity_by_axis_within_one_100_nm_grain_W_per_m_K": {"a": 3.4, "b": 1.5, "c": 2.5}, "frequency_below_which_heat_is_carried_in_100_nm_grains_cm-1": {"50%": 45, "90%": 136}, "percent_of_heat_by_the_lowest_three_branches_in_100_nm_grains": 61, "lattice_thermal_diffusivity_mm2_per_s": 2.9, "isochoric_heat_capacity_MJ_per_m3_K": 1.7, "heat_carriers": {"median_free_path_nm": 120, "median_speed_km_per_s": 2.0, "median_lifetime_ps": 46, "percent_of_heat_capacity_that_carries_half_the_heat": 0.52}, "frequency_below_which_heat_is_carried_cm-1": {"50%": 33, "90%": 100}, "percent_of_heat_by_frequency_cm-1": {"0 to 20": 18, "20 to 40": 46, "40 to 60": 19, "60 to 80": 4, "80 to 100": 3, "100 to 120": 3, "120 to 140": 2, "over 140": 5}, "percent_of_heat_by_branch": {"1": 33, "2": 29, "3": 17, "4": 4, "5": 3, "6": 1, "7 to 48": 13}, "modes_that_carry_the_most_heat": [{"branch": 1, "at": "q = (0, 1/7, 0)", "equivalent_wavevectors": 2, "frequency_cm-1": 15, "speed_km_per_s": 2.1, "lifetime_ps": 310, "percent_of_heat": 3.2}, {"branch": 3, "at": "q = (1/7, 0, 0)", "equivalent_wavevectors": 2, "frequency_cm-1": 30, "speed_km_per_s": 4.8, "lifetime_ps": 64, "percent_of_heat": 2.9}, {"branch": 1, "at": "q = (1/7, 0, 1/9)", "equivalent_wavevectors": 4, "frequency_cm-1": 18, "speed_km_per_s": 2.2, "lifetime_ps": 170, "percent_of_heat": 2.9}, {"branch": 3, "at": "q = (0, 0, 1/9)", "equivalent_wavevectors": 2, "frequency_cm-1": 29, "speed_km_per_s": 4.8, "lifetime_ps": 63, "percent_of_heat": 2.7}, {"branch": 2, "at": "q = (0, 1/7, 1/9)", "equivalent_wavevectors": 4, "frequency_cm-1": 22, "speed_km_per_s": 2.6, "lifetime_ps": 100, "percent_of_heat": 2.5}, {"branch": 2, "at": "q = (1/7, 0, 0)", "equivalent_wavevectors": 2, "frequency_cm-1": 15, "speed_km_per_s": 2.4, "lifetime_ps": 220, "percent_of_heat": 2.5}, {"branch": 1, "at": "q = (1/7, 1/7, 1/9)", "equivalent_wavevectors": 8, "frequency_cm-1": 24, "speed_km_per_s": 2.1, "lifetime_ps": 79, "percent_of_heat": 2.4}, {"branch": 2, "at": "q = (1/7, 1/7, 1/9)", "equivalent_wavevectors": 8, "frequency_cm-1": 27, "speed_km_per_s": 2.3, "lifetime_ps": 66, "percent_of_heat": 2.3}], "heat_capacity_weighted_anharmonic_linewidth_percent_of_frequency": 1.4, "cubic_forces_at_classical_thermal_displacements_percent_of_harmonic": 21, "four_phonon_percent_of_heat_carrying_phonons_scattering": 10, "tunnelling_percent_of_conductivity": 2}, "structure": {"cell": {"a": 7.775, "b": 6.856, "c": 6.403}, "sites": [["Li", "4b", 0.2462, 0.1703, 0], ["Cd", "2a", 0, 0.3513, 0.4987], ["Ge", "2a", 0, 0.6738, 1.001], ["S", "2a", 0, 0.365, 0.8981], ["S", "2a", 0, 0.6926, 0.3473], ["S", "4b", 0.2289, 0.8319, 0.8797]], "relaxed_in": "r²SCAN", "starting_structure": "a measured one from the Crystallography Open Database"}, "ground_state": {"method": "r²SCAN", "program": "dft", "energy_above_hull_meV_per_atom": 0, "magnetic_order": "none"}, "notes_on_the_results": {"notes": ["The conductivity would be 11% higher without four-phonon scattering, and unchanged in the relaxation-time approximation.", "Our own correction for the longest sound waves, which phono3py's mesh samples poorly, gives 17% of the conductivity.", "The grains' walls are taken to scatter every phonon. The conductivity in grains includes 0.12 W/(m K) of tunnelling, which was calculated again with the walls' scattering added to the modes' widths. The values by axis within one grain include tunnelling.", "By the fitted force constants, the lowest optical mode at Γ is 49 cm⁻¹, moving the atoms mostly along a, with 68% of its kinetic energy on Cd, 19% on S (19% on S3) and 13% on Ge; and the lowest mode of the waves that double the cell, at q = (0, 1/2, 0), is 34 cm⁻¹, moving the atoms mostly along a, with 52% of its kinetic energy on Cd, 27% on S (19% on S3) and 20% on Ge. Under 40 cm⁻¹ the fit can be off by tens of cm⁻¹, and can hide a weak instability. A mode can be low because its atoms are heavy, so these shares needn't show which atom is held most loosely.", "A separate calculation of its harmonic spectrum, by frozen waves, found no imaginary mode at its own wavevectors."]}, "run_times": {"this_property": ["Drawing of randomly displaced supercells: 2 s on 4 vCPUs (AMD EPYC).", "r²SCAN single point, 37 runs: from 14 s (64 atoms, 4 k-points) to 2.4 min (64 atoms, 2×2×2 k-mesh) on 4 vCPUs, summing to 27 min.", "r²SCAN single point, 51 runs: from 5 s (64 atoms, 4 k-points) to 25 s (80 atoms, 2×2×2 k-mesh) on 16 vCPUs, summing to 11 min.", "r²SCAN single point, 2 runs (80 atoms, 9 k-points): 3 s each on one H100 GPU.", "r²SCAN DFPT permittivity and Born charges with their ground state (16 atoms, 48 k-points, further k-points of its own for the field's response): 57 s on 16 vCPUs (Intel Xeon).", "phono3py and FourPhonon, phonon Boltzmann transport with three-phonon scattering and randomly sampled four-phonon processes, after a fit of force constants to given forces (16 atoms, 441 three-phonon q-points): 3.8 min on 16 vCPUs (AMD EPYC).", "Together these used 5.9 vCPU-hours and 7 s of an H100."]}}